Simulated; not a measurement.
{"formula": "Mg2ZrIr", "space_group": "F-43m", "property": "a calculation that gave no result", "of": {"calculation": "magnetocrystalline anisotropy", "settings": {"functional": "r2SCAN", "self-consistent": false}}, "method": {"name": "magnetocrystalline anisotropy, for the crystal as relaxed in r²SCAN", "program": "dft"}, "caution": "The crystal's structure or ground state is in some doubt; see the notes after the results.", "structure": {"cell": {"a": 6.577}, "sites": [["Mg", "4a", 0, 0, 0], ["Mg", "4c", 0.25, 0.25, 0.25], ["Zr", "4b", 0.5, 0.5, 0.5], ["Ir", "4d", 0.75, 0.75, 0.75]], "relaxed_in": "r²SCAN", "starting_structure": "a calculated one from the Open Quantum Materials Database"}, "ground_state": {"method": "r²SCAN", "program": "dft", "energy_above_hull_meV_per_atom": 87, "magnetic_order": "ferromagnetic", "kind_of_order_is_decided_in_this_method": false}, "notes_on_the_results": {"notes": ["No orbital moments are given, since the spins' response to spin–orbit coupling could not be solved. By its cubic symmetry the crystal has no anisotropy of second order.", "The remaining notes are on the crystal's structure and ground state.", "The magnetic order is undecided, since the lowest states are too close to rank with confidence. DFT often gives a metal weak moments that the real one lacks, so this one's may not be real.", "The moments vanish in a run with spin–orbit coupling, so the magnetic order that is given may exist only without it."]}, "run_times": {"this_calculation": ["r²SCAN single point with force-theorem magnetic anisotropy, stopped by an error (4 atoms, 8×8×8 k-mesh, spin-polarised): 19 s on 16 vCPUs (Intel Xeon)."]}}